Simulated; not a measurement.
{"material": "amorphous Zr₀.₈Mg₀.₂O₁.₈ on GaN", "family": "amorphous insulators on GaN and silicon carbide", "design": {"channel": "GaN", "host": "Zr", "guest": "Mg", "share": 0.2, "nitrogen": 0}, "what": "one cell of amorphous Zr₀.₈Mg₀.₂O₁.₈", "formula": "Mg7Zr28O63", "method": "Quenched from the melt with the learned potential PET-MAD, which also gave the vibrations, and relaxed with its cell in r²SCAN (our DFT code). The gap with vibrations is from one snapshot, so its difference from the gap at rest is noisy. A gap is at Γ. It passes over one filled level for every 20 anions, and up to as many empty ones that are spread over fewer than ten atoms. The optical permittivity is from r²SCAN in VASP.", "check_against_measurements": {"summary": "Barriers for holes were compared with 18 photoemission values from three groups, mostly of simple oxides on GaN. A change of insulator within one group's values was 0.63 eV off, against 1.03 eV for predicting no change, but among the metal oxides alone it was hardly better than predicting no change. Barriers for electrons failed the same check (1.6 eV off, no better than no change), and oxynitrides, the interface's own dipole and the other properties are unchecked.", "properties": {"barrier for holes": {"bar": "missed, with an error in a change of 0.63 eV, where 0.5 was allowed and predicting no change gives 1.03", "least_change_taken_as_resolved": "0.65 eV"}}, "failed": {"barrier for electrons": "an error in a change of 1.63 eV, against a bar of 0.50 and 1.60 for predicting no change"}}, "known_limit": "Against 12 measured cases on GaN and SiC, ten of this method's conduction edges were within about 0.8 eV, as often high as low. MgO's was about 3 eV too low, and that of an oxide of Al and Ti 1.5 eV too high. So a change in the barrier for electrons between insulators was no better than predicting none.", "caveats": ["By our own rule, a cell is partly crystallised if its cations' strongest Bragg peak is over half a perfect crystal's. Glassy ones have 0.15 to 0.4 of it, and some lie between.", "The hybrid's gaps of these glasses can miss those of real films by about 2 eV either way. Silica's is 9.9 eV against a measured 8.9 (Afanas'ev and Stesmans, 2000), and MgO's barriers on GaN are 2.3 eV for holes and 0.1 for electrons, against a measured 1.2 and 2.8 (Supardan and colleagues, 2019)."], "quench_ps": 14.4, "partly_crystallised": false, "density_g_cm3": 4.83, "optical_permittivity_zz": 4.182, "gap_ev": {"r2scan": 4.254, "hse06": 5.34, "dielectric_dependent_pbe0": 6.002, "dielectric_dependent_pbe0_with_vibrations": 5.959}, "cations": {"Mg": {"anions_around": 4.857, "median_bond_angstrom": 2.037}, "Zr": {"anions_around": 6.25, "median_bond_angstrom": 2.119}}, "largest_force_left_ev_angstrom": 0.019, "structure_from_learned_potential": {"lattice_angstrom": [[10.9, 0.0, 0.0], [0.0, 10.9, 0.0], [0.0, 0.0, 10.9]], "sites_fractional": [["O", 0.1895, 0.6788, 0.4759], ["O", 0.0186, 0.5828, 0.2917], ["O", 0.5307, 0.1717, 0.4791], ["O", 0.2193, 0.4708, 0.0372], ["Mg", 0.6096, 0.4003, 0.0816], ["Zr", 0.065, 0.8372, 0.0126], ["O", 0.5195, 0.8596, 0.4818], ["Zr", 0.2999, 0.5095, 0.4173], ["Zr", 0.5091, 0.3173, 0.6043], ["O", 0.2903, 0.6242, 0.2775], ["O", 0.2803, 0.1364, 0.4418], ["Zr", 0.9918, 0.3449, 0.4452], ["O", 0.4596, 0.4254, 0.772], ["O", 0.2882, 0.238, 0.9761], ["O", 0.8133, 0.0025, 0.1115], ["Mg", 0.0817, 0.4456, 0.9001], ["O", 0.7718, 0.8759, 0.4552], ["O", 0.72, 0.0634, 0.3184], ["Zr", 0.9177, 0.4822, 0.1921], ["Zr", 0.9419, 0.1541, 0.1148], ["O", 0.972, 0.5233, 0.0209], ["O", 0.9129, 0.781, 0.9232], ["Zr", 0.3946, 0.2134, 0.3277], ["O", 0.6097, 0.5863, 0.3294], ["Zr", 0.3549, 0.7881, 0.558], ["Zr", 0.3283, 0.611, 0.092], ["Zr", 0.7021, 0.2025, 0.8761], ["O", 0.8095, 0.3113, 0.7838], ["Mg", 0.6262, 0.7068, 0.7296], ["O", 0.3935, 0.59, 0.5645], ["O", 0.3119, 0.9696, 0.0035], ["O", 0.4959, 0.5359, 0.1001], ["O", 0.7226, 0.8551, 0.7644], ["Mg", 0.1287, 0.0382, 0.3714], ["Zr", 0.6152, 0.6838, 0.1504], ["Zr", 0.867, 0.9158, 0.2893], ["Zr", 0.6475, 0.1168, 0.1549], ["O", 0.4559, 0.7813, 0.1482], ["Zr", 0.9144, 0.1457, 0.6727], ["O", 0.0593, 0.2497, 0.9992], ["O", 0.5824, 0.2928, 0.234], ["Zr", 0.7578, 0.9153, 0.9361], ["Zr", 0.4127, 0.2524, 0.8458], ["Zr", 0.8307, 0.61, 0.9313], ["Zr", 0.355, 0.9372, 0.1725], ["O", 0.9497, 0.5288, 0.7836], ["O", 0.2948, 0.371, 0.274], ["O", 0.9762, 0.0823, 0.2773], ["O", 0.259, 0.1437, 0.202], ["O", 0.5671, 0.1973, 0.7428], ["O", 0.8673, 0.2963, 0.5675], ["O", 0.9743, 0.8075, 0.1768], ["O", 0.1968, 0.7565, 0.1108], ["O", 0.0508, 0.0169, 0.0408], ["O", 0.9415, 0.5088, 0.5365], ["Zr", 0.8426, 0.8454, 0.6214], ["Mg", 0.3329, 0.8546, 0.8547], ["O", 0.2514, 0.9399, 0.5948], ["O", 0.0589, 0.1765, 0.518], ["Zr", 0.3529, 0.5833, 0.7614], ["O", 0.8369, 0.0724, 0.8534], ["O", 0.2414, 0.8997, 0.3106], ["O", 0.4534, 0.766, 0.7208], ["O", 0.1923, 0.4907, 0.7612], ["O", 0.7745, 0.2417, 0.0699], ["O", 0.0166, 0.8723, 0.3982], ["O", 0.6562, 0.4199, 0.5557], ["O", 0.4843, 0.0607, 0.2348], ["O", 0.6876, 0.7442, 0.9885], ["O", 0.7064, 0.559, 0.8075], ["O", 0.4514, 0.3828, 0.4327], ["O", 0.9868, 0.7358, 0.6491], ["O", 0.3493, 0.6794, 0.9195], ["O", 0.3356, 0.274, 0.6535], ["O", 0.7205, 0.7892, 0.2529], ["O", 0.1538, 0.4311, 0.4977], ["Zr", 0.0901, 0.5859, 0.6275], ["Zr", 0.6408, 0.4166, 0.3687], ["O", 0.7473, 0.5309, 0.1003], ["O", 0.0234, 0.3231, 0.2259], ["O", 0.1497, 0.9025, 0.8541], ["O", 0.0907, 0.163, 0.7597], ["Zr", 0.2256, 0.1301, 0.6219], ["O", 0.2273, 0.7179, 0.699], ["Zr", 0.1745, 0.0941, 0.9158], ["Zr", 0.8099, 0.4721, 0.6643], ["Zr", 0.6349, 0.0178, 0.4764], ["Mg", 0.1111, 0.8612, 0.6844], ["O", 0.7539, 0.0565, 0.6062], ["O", 0.6217, 0.0358, 0.982], ["O", 0.7355, 0.6722, 0.5894], ["O", 0.552, 0.2737, 0.9726], ["Mg", 0.6615, 0.7306, 0.4305], ["O", 0.9762, 0.9736, 0.6491], ["O", 0.8222, 0.3942, 0.3355], ["Zr", 0.1975, 0.308, 0.1303], ["Zr", 0.1202, 0.7467, 0.3024], ["O", 0.322, 0.0876, 0.7908]]}, "structure_after_r2scan": {"lattice_angstrom": [[10.985, 0.12, -0.03], [0.12, 10.521, 0.033], [-0.03, 0.033, 11.103]], "sites_fractional": [["O", 0.1943, 0.6787, 0.4767], ["O", 0.0343, 0.5691, 0.3019], ["O", 0.5335, 0.1764, 0.4799], ["O", 0.2225, 0.4792, 0.0461], ["Mg", 0.6172, 0.3945, 0.0816], ["Zr", 0.0663, 0.8312, 0.0136], ["O", 0.521, 0.8552, 0.4857], ["Zr", 0.2953, 0.5082, 0.4196], ["Zr", 0.5034, 0.3325, 0.6063], ["O", 0.2977, 0.6277, 0.2803], ["O", 0.2804, 0.1397, 0.4417], ["Zr", 0.9923, 0.3528, 0.4428], ["O", 0.4593, 0.4272, 0.7744], ["O", 0.2802, 0.2465, 0.9664], ["O", 0.8126, 0.999, 0.1102], ["Mg", 0.0796, 0.4368, 0.9023], ["O", 0.7741, 0.8685, 0.4526], ["O", 0.7223, 0.063, 0.3162], ["Zr", 0.9224, 0.4912, 0.1925], ["Zr", 0.9383, 0.1569, 0.1132], ["O", 0.9764, 0.5277, 0.0228], ["O", 0.9134, 0.7788, 0.927], ["Zr", 0.3958, 0.2117, 0.3307], ["O", 0.6122, 0.5808, 0.3257], ["Zr", 0.3541, 0.7859, 0.5579], ["Zr", 0.3361, 0.618, 0.0966], ["Zr", 0.6965, 0.2053, 0.8733], ["O", 0.805, 0.3087, 0.7753], ["Mg", 0.6225, 0.7084, 0.7266], ["O", 0.394, 0.5802, 0.571], ["O", 0.3115, 0.9806, 0.0026], ["O", 0.5011, 0.5349, 0.1003], ["O", 0.7267, 0.851, 0.7637], ["Mg", 0.1178, 0.0352, 0.3846], ["Zr", 0.6178, 0.6839, 0.1482], ["Zr", 0.8675, 0.911, 0.2884], ["Zr", 0.6446, 0.11, 0.1533], ["O", 0.4592, 0.786, 0.1476], ["Zr", 0.9092, 0.1514, 0.6736], ["O", 0.0568, 0.2543, 0.9973], ["O", 0.5834, 0.2891, 0.2324], ["Zr", 0.7601, 0.9137, 0.9332], ["Zr", 0.4103, 0.2466, 0.8428], ["Zr", 0.8289, 0.605, 0.929], ["Zr", 0.3446, 0.943, 0.1719], ["O", 0.9489, 0.5205, 0.7835], ["O", 0.284, 0.3693, 0.2803], ["O", 0.976, 0.0803, 0.2717], ["O", 0.2725, 0.1433, 0.1945], ["O", 0.5658, 0.1987, 0.7401], ["O", 0.8679, 0.3019, 0.5619], ["O", 0.9791, 0.7967, 0.1784], ["O", 0.2059, 0.7716, 0.1187], ["O", 0.05, 0.0163, 0.0392], ["O", 0.9435, 0.5165, 0.5362], ["Zr", 0.8418, 0.8472, 0.6201], ["Mg", 0.3383, 0.8717, 0.8555], ["O", 0.2446, 0.941, 0.5933], ["O", 0.0575, 0.1739, 0.513], ["Zr", 0.349, 0.5874, 0.7704], ["O", 0.8354, 0.0729, 0.851], ["O", 0.2398, 0.905, 0.3165], ["O", 0.4484, 0.7687, 0.7226], ["O", 0.1929, 0.4873, 0.7721], ["O", 0.768, 0.2446, 0.0658], ["O", 0.0143, 0.8688, 0.3994], ["O", 0.6564, 0.4188, 0.5531], ["O", 0.4883, 0.0517, 0.2395], ["O", 0.6867, 0.7434, 0.9871], ["O", 0.7059, 0.5575, 0.8058], ["O", 0.4514, 0.3858, 0.4287], ["O", 0.986, 0.7336, 0.655], ["O", 0.3454, 0.6876, 0.9235], ["O", 0.3359, 0.2745, 0.6554], ["O", 0.7271, 0.7823, 0.2516], ["O", 0.155, 0.4258, 0.5076], ["Zr", 0.0914, 0.5792, 0.6348], ["Zr", 0.6448, 0.4068, 0.3692], ["O", 0.7519, 0.5293, 0.096], ["O", 0.0221, 0.3222, 0.2164], ["O", 0.1482, 0.8985, 0.8582], ["O", 0.0869, 0.1713, 0.7556], ["Zr", 0.2215, 0.1356, 0.6182], ["O", 0.2251, 0.7144, 0.6947], ["Zr", 0.1678, 0.0979, 0.9119], ["Zr", 0.8085, 0.4786, 0.6585], ["Zr", 0.6356, 0.0167, 0.4717], ["Mg", 0.1094, 0.8611, 0.6902], ["O", 0.7547, 0.0542, 0.601], ["O", 0.622, 0.035, 0.9787], ["O", 0.7338, 0.6659, 0.5905], ["O", 0.5465, 0.2754, 0.9691], ["Mg", 0.6634, 0.7236, 0.4295], ["O", 0.9741, 0.9742, 0.6524], ["O", 0.8261, 0.3992, 0.3313], ["Zr", 0.1978, 0.3103, 0.1291], ["Zr", 0.1261, 0.747, 0.3042], ["O", 0.3173, 0.0795, 0.7886]]}, "run_times": ["r²SCAN and HSE06 on the channel's crystal in our DFT code (4 atoms): 11 s on 16 vCPUs (Intel Xeon).", "melt, quench and vibrations of the glass with PET-MAD, 6 runs (98 atoms): 1,348 to 2,539 s each on 4 vCPUs (AMD EPYC).", "r²SCAN relaxation of the glass in our DFT code, 6 runs (98 atoms): 128 to 372 s each on 16 vCPUs (AMD EPYC, Intel Xeon).", "levels of the glass in our DFT code, once with HSE06 and twice with dielectric-dependent PBE0, 6 runs (98 atoms): 221 to 658 s each on 16 vCPUs (AMD EPYC, Intel Xeon).", "melt and quench of the insulator on the channel with PET-MAD, 10 runs (289 atoms): 617 to 16,300 s each on 16 vCPUs (AMD EPYC, Intel Xeon).", "r²SCAN relaxation of the stack in our DFT code, 10 runs (379 atoms): 373 to 605 s each on 16 vCPUs (AMD EPYC, Intel Xeon)."]}